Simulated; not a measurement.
{"formula": "ThB12H12", "space_group": "Cc", "property": "refractive index and optical absorption", "method": {"name": "r²SCAN by independent particles, moved to HSE06's gap, without excitons, local fields, phonons or spin–orbit coupling", "program": "dft", "known_error": "We have no test on magnets, and in our tests on 54 other crystals with direct gaps over 1.2 eV, it missed the refractive index measured below the gap by 3% on average."}, "notes": ["The onsets share the error of HSE06's gap. We have no test on such magnets, and in our tests on 44 magnetic insulators of 3d metals HSE06 missed the measured gap by 0.7 eV on average.", "Coordinates of k are in the reciprocal axes of the conventional cell.", "The remaining notes are on the crystal's structure and ground state.", "r²SCAN can choose the wrong magnetic order, or give one to a crystal that really has none."], "caution": "Some of these results are doubtful; see the notes after them.", "values": {"refractive_index_at_long_wavelengths": 2.54, "electronic_permittivity": 6.45, "refractive_index_at_589_nm": 1.55, "refractive_index_at_589_nm_by_polarisation": {"at 7° from c": 1.39, "nearly perpendicular to the bc plane": 1.61, "along b": 1.64}, "birefringence_at_long_wavelengths": 0.246, "birefringence_at_589_nm": 0.247, "abbe_number": null, "onset_of_direct_absorption_at_1_per_μm_eV": 1.06, "onset_above_band_gap_eV": 0.13, "onset_of_direct_absorption_at_10_per_μm_eV": 1.08, "direct_absorption_at_589_nm_per_μm": 11, "efficiency_of_an_ideal_solar_cell_0.5_μm_thick_by_direct_absorption_percent": 26.6}, "structure": {"cell": {"a": 7.588, "b": 11.779, "c": 11.042, "beta": 92.76}, "sites": [["Th", "4a", 0, 0.1583, 0], ["B", "4a", 0.0025, 0.2559, 0.2467], ["B", "4a", 0.0907, 0.0885, 0.4881], ["B", "4a", 0.1039, 0.0354, 0.3399], ["B", "4a", 0.1455, 0.234, 0.4891], ["B", "4a", 0.1702, 0.1491, 0.248], ["B", "4a", 0.1971, 0.2717, 0.34], ["B", "4a", 0.2625, 0.1379, 0.3977], ["B", "4a", 0.3314, 0.2917, 0.8399], ["B", "4a", 0.3953, 0.4283, 0.8956], ["B", "4a", 0.4211, 0.3062, 0.9887], ["B", "4a", 0.444, 0.3885, 0.7464], ["B", "4a", 0.488, 0.1903, 0.8963], ["H", "4a", 0.1223, 0.0304, 0.5761], ["H", "4a", 0.145, 0.061, 0.8184], ["H", "4a", 0.1784, 0.2688, 0.8158], ["H", "4a", 0.2125, 0.2751, 0.5793], ["H", "4a", 0.2572, 0.134, 0.1605], ["H", "4a", 0.2873, 0.4988, 0.9198], ["H", "4a", 0.3058, 0.3416, 0.3131], ["H", "4a", 0.3364, 0.295, 0.0757], ["H", "4a", 0.3646, 0.4361, 0.6602], ["H", "4a", 0.4157, 0.1163, 0.4215], ["H", "4a", 0.4534, 0.0943, 0.9168], ["H", "4a", 0.485, 0.1841, 0.6573]], "relaxed_in": "r²SCAN", "starting_structure": "a guess, made by putting other elements into another crystal's structure, and relaxing or resizing it with learned potentials"}, "ground_state": {"method": "r²SCAN", "program": "dft", "energy_above_hull_meV_per_atom": 16, "magnetic_order": "antiferromagnetic"}, "notes_on_the_results": {"notes": ["Every transition is moved up by 0.57 eV, which makes the least direct gap 1.06 eV, as in HSE06. The band gap in HSE06 is 0.93 eV, and without phonons nothing is absorbed between the two.", "The transition across r²SCAN's least direct gap, at the zone-boundary point k = (0.5, 0.5, −0.5), is weak: its Kane energy 2|p|²/m is 0.05 eV, as a mean over polarisations. No transition at that point up to 3.0 eV higher has a mean Kane energy of 1 eV. But absorption is strong just above that gap, so the transition across the least direct gap doesn't describe the edge.", "Up to 8 eV, the mean ε₂, smoothed by 0.1 eV, has peaks of 7.6 at 1.2 eV, 0.87 at 3.7 eV and 6.0 at 7.1 eV.", "Light of 589 nm lies above the direct gap, so the index there is the real part of a complex one, which we haven't tested and which can change fast with the wavelength. The mean index rises by 0.3964 from 656 to 486 nm, for an Abbe number of 1.4, which doesn't count, since the crystal absorbs at or near those wavelengths.", "Sunlight (AM1.5G) offers 51.8 mA/cm² above the band gap of 0.93 eV, of which a film 500 nm thick on a mirror, with no reflection at its front, absorbs 45.2 by direct transitions. With only the radiative loss of a perfect absorber with that gap, a film's efficiency would be 26.6%. That is as uncertain as the absorption near the edge.", "The shift exceeds the gap that it corrects, so the strength of the absorption near the edge is uncertain. Where that absorption is strong, the index is uncertain too, even at long wavelengths. In a magnet one shift for all transitions is crude, and those within an ion's own shell, which colour many such crystals, are missing.", "The remaining notes are on the crystal's structure and ground state.", "The crystal's relaxation began in space group P31c with 50 atoms in the primitive cell, and didn't keep that symmetry.", "Against the structure on which the magnetic orders were first compared, the lowest one's relaxation strains the crystal by up to 6.1% and shifts atoms by up to 0.34 Å.", "In r²SCAN, a gap as narrow as this crystal's is often half the real one, or less."]}, "run_times": {"this_property": ["HSE06 single point with band energies (50 atoms, 18 k-points, bands at 5 k-points, spin-polarised): 3.1 min on 16 vCPUs (Intel Xeon).", "r²SCAN single point with independent-particle optics (50 atoms, 96 k-points, 48-point k-mesh for the optics, 204 bands, k·p interpolation between the k-points, spin-polarised): 4.2 min on 16 vCPUs (Intel Xeon).", "r²SCAN single point with independent-particle optics (50 atoms, 96 k-points, 1 k-point for the optics, 80 empty bands, spin-polarised): 4.8 min on 16 vCPUs (Intel Xeon).", "Together these used 3.2 vCPU-hours."]}}